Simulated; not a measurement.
{"formula": "SrMgRh", "space_group": "Pnma", "property": "relaxed structure and formation energy", "method": {"name": "r²SCAN", "program": "dft", "known_error": "On alloys and other crystals with few anions or none in our tests, it missed measured formation enthalpies by 0.05 eV per atom and volumes by 1.5% on average. Its competing phases and elements may have used any of our builds. Put on one zero, their energies agreed within 0.13 meV per atom in nine of ten, but about one magnetic run in fifty ended in another state."}, "notes": ["A learned potential took the relaxation's first steps, and DFT finished it. No distortion of lower symmetry was looked for, except any that an order of spins or orbitals brings, so the crystal may be unstable against one.", "The hull is built from a list of measured and predicted phases of these elements, in the same method. Most of those were relaxed by a learned potential and then loosely by DFT, which in a few left the potential's cell as it was.", "In our tests the cohesive energies of 22 transition metals missed by 0.4 eV per atom on average, and a compound carries its elements' errors in proportion.", "The states at the Fermi level are averaged over about 0.1 eV.", "The formation energy is relative to fcc Sr (ferromagnetic in r²SCAN, unlike the real metal; the moments lower that metal by about 8 meV per Sr atom), hcp Mg and fcc Rh."], "structure": {"cell": {"a": 7.497, "b": 4.332, "c": 8.622}, "sites": [["Sr", "4c", 0.0258, 0.25, 0.1754], ["Mg", "4c", 0.1347, 0.25, 0.556], ["Rh", "4c", 0.2814, 0.25, 0.8756]], "relaxed_in": "r²SCAN", "before_relaxation": {"source": "a calculated one from the Alexandria database", "space_group": "Pnma", "cell": {"a": 7.52, "b": 4.394, "c": 8.608}, "sites": [["Sr", "4c", 0.0247, 0.25, 0.1761], ["Mg", "4c", 0.1372, 0.25, 0.5587], ["Rh", "4c", 0.2814, 0.25, 0.8765]]}}, "values": {"formation_energy_eV_per_atom": -0.304, "energy_above_hull_meV_per_atom": 33, "cohesive_energy_eV_per_atom": 3.29, "band_gap_eV": 0.0, "states_at_fermi_level_per_eV_per_atom": 0.44, "unenhanced_sommerfeld_coefficient_mJ_per_K2_per_mol_of_atoms": 1.03, "density_g_per_cm3": 5.1, "volume_Å3_per_atom": 23.34, "magnetic_order": "none", "dimensions_of_bonding": 3, "is_polar": false, "nearest_neighbours_Å": {"Mg–Rh": 2.71, "Sr–Rh": 3.12}, "neighbours": {"Sr": "5 Rh (2 at 3.12, 2 at 3.19 and 1 at 3.22 Å), 6 Mg at 3.38 to 3.55 Å and 2 Sr at 3.74 Å", "Mg": "4 Rh (1 at 2.71, 2 at 2.74 and 1 at 2.97 Å), 2 Mg at 3.12 Å and 6 Sr at 3.38 to 3.55 Å [distorted cuboctahedron]", "Rh": "4 Mg (1 at 2.71, 2 at 2.74 and 1 at 2.97 Å) and 5 Sr (2 at 3.12, 2 at 3.19 and 1 at 3.22 Å)"}, "lowest_mixture_of_other_formulas": [{"formula": "Sr6Rh", "space_group": "Pnma", "share_of_atoms": 0.389, "formation_energy_eV_per_atom": -0.149, "structure_is_from": "Alexandria"}, {"formula": "MgRh", "space_group": "Pm-3m", "share_of_atoms": 0.333, "formation_energy_eV_per_atom": -0.467, "structure_is_from": "the Materials Project"}, {"formula": "Mg3Rh2", "space_group": "I4/mmm", "share_of_atoms": 0.278, "formation_energy_eV_per_atom": -0.446, "structure_is_by_analogy": true}], "energy_above_that_mixture_meV_per_atom": 33}, "notes_on_the_results": {"notes": ["Another structure of this formula, one from Alexandria in space group P4/nmm, lies 4 meV per atom below the crystal, which counts as a tie, and its volume is about 2% larger.", "No lower state came from starting with parallel or opposed spins."]}, "run_times": {"relaxation_and_ground_state": ["The learned potential PET-MAD, first guess at the structure, which DFT may not use (12 atoms): 14 s on 4 vCPUs (Intel Xeon).", "r²SCAN single point, 7 runs (12 atoms): from 13 s (108 k-points, light settings) to 37 s (108 k-points, spin-polarised, light settings) on 4 vCPUs (AMD EPYC), summing to 3.0 min.", "r²SCAN single point, 4 runs: from 7 s (12 atoms, 108 k-points, spin-polarised, light settings) to 14 s (12 atoms, 320 k-points) on 16 vCPUs, summing to 46 s.", "r²SCAN relaxation (12 atoms, 144 k-points, 4 steps): 8 s on 16 vCPUs (AMD EPYC).", "r²SCAN single point with band energies (12 atoms, 168 k-points, bands at 170 k-points): 12 s on 16 vCPUs (AMD EPYC).", "Together these used 31 vCPU-minutes."]}}